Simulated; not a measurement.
{"formula": "Rb2PbZr3O8", "space_group": "R3m", "property": "band gap", "method": {"name": "HSE06, without phonons or spin–orbit coupling, but for the values that name the coupling", "program": "dft", "known_error": "In our tests on 56 compounds of Tl, Pb or Bi, HSE06 without spin–orbit coupling missed the measured gap by 0.5 eV on average, and was usually too wide."}, "notes": ["HSE06's band edges were sought on its k-mesh, at points where the ground state's bands lie at or near their edges, and where its own levels pointed to a narrower gap. So a place that symmetry doesn't fix is usually taken from those bands, and is only rough.", "The change that spin–orbit coupling makes to the gap is from HSE06 made self-consistent with it.", "In our tests on 16 gaps under 4 eV, HSE06 with the coupling was 0.2 eV narrower than measured on average, and it can be 1 eV narrower in an ionic crystal.", "Coordinates of k are in the reciprocal axes of the conventional cell."], "values": {"band_gap_eV": 4.86, "gap_type": "indirect, but nearly direct", "valence_top_at": "near k = (0, 0.19, 1.47)", "conduction_bottom_at": "zone-boundary point k = (0, 0, 1.5)", "least_direct_gap_eV": 4.88, "least_direct_gap_at": "zone-boundary point k = (0, 0, 1.5)", "band_gap_with_spin_orbit_eV": 4.65, "least_direct_gap_with_spin_orbit_eV": 4.67}, "structure": {"cell": {"a": 6.508, "c": 20.441}, "sites": [["Rb", "3a", 0, 0, 0], ["Rb", "3a", 0, 0, 0.3654], ["Pb", "3a", 0, 0, 0.6029], ["Zr", "9b", 0.1696, 0.8304, 0.8308], ["O", "3a", 0, 0, 0.2206], ["O", "3a", 0, 0, 0.7841], ["O", "9b", 0.1469, 0.8531, 0.1142], ["O", "9b", 0.1766, 0.8234, 0.5541]], "relaxed_in": "r²SCAN", "starting_structure": "a calculated one from the Alexandria database"}, "ground_state": {"method": "r²SCAN", "program": "dft", "energy_above_hull_meV_per_atom": 61, "band_gap_eV": 4.14, "band_gap_with_spin_orbit_eV": 3.94, "magnetic_order": "none"}, "notes_on_the_results": {"notes": ["At their nearest, the two edges' k-points lie 0.21 Å⁻¹ apart."]}, "run_times": {"this_property": ["HSE06 single point with band energies, 2 runs (14 atoms): 21 s (25 k-points, bands at 6 k-points) and 26 s (16 k-points, bands at 4 k-points) on 16 vCPUs (Intel Xeon).", "HSE06+SOC single point with band energies (14 atoms, 16 k-points, bands at 4 k-points): 3.9 min on 16 vCPUs (Intel Xeon).", "Together these used 74 vCPU-minutes."]}}